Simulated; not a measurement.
{"formula": "YNi4ZnGa2", "space_group": "R-3m", "property": "relaxed structure and formation energy", "method": {"name": "r²SCAN", "program": "dft", "known_error": "On alloys and other crystals with few anions or none in our tests, it missed measured formation enthalpies by 0.05 eV per atom and volumes by 1.5% on average. Its competing phases and elements may have used any of our builds. Put on one zero, their energies agreed within 0.13 meV per atom in nine of ten, but about one magnetic run in fifty ended in another state."}, "notes": ["A learned potential took the relaxation's first steps, and DFT finished it. No distortion of lower symmetry was looked for, except any that an order of spins or orbitals brings, so the crystal may be unstable against one.", "The hull is built from a list of measured and predicted phases of these elements, in the same method. Most of those were relaxed by a learned potential and then loosely by DFT, which in a few left the potential's cell as it was.", "In our tests the cohesive energies of 22 transition metals missed by 0.4 eV per atom on average, and a compound carries its elements' errors in proportion.", "The states at the Fermi level are averaged over about 0.1 eV.", "A label such as Ni1 counts that element's sites, in the structure's order.", "Our list of phases has no other structure of this formula, so none was compared."], "structure": {"cell": {"a": 4.013, "c": 24.38}, "sites": [["Y", "3a", 0, 0, 0], ["Ni", "6c", 0, 0, 0.1317], ["Ni", "6c", 0, 0, 0.4053], ["Zn", "3b", 0, 0, 0.5], ["Ga", "6c", 0, 0, 0.2402]], "relaxed_in": "r²SCAN", "before_relaxation": {"source": "a calculated one from the Alexandria database", "space_group": "R-3m", "cell": {"a": 4.067, "c": 24.5}, "sites": [["Y", "3a", 0, 0, 0], ["Ni", "6c", 0, 0, 0.1307], ["Ni", "6c", 0, 0, 0.404], ["Zn", "3b", 0, 0, 0.5], ["Ga", "6c", 0, 0, 0.2411]]}}, "values": {"formation_energy_eV_per_atom": -0.396, "energy_above_hull_meV_per_atom": 92, "cohesive_energy_eV_per_atom": 4.13, "band_gap_eV": 0.0, "states_at_fermi_level_per_eV_per_atom": 0.55, "unenhanced_sommerfeld_coefficient_mJ_per_K2_per_mol_of_atoms": 1.3, "density_g_per_cm3": 7.74, "volume_Å3_per_atom": 14.17, "magnetic_order": "none", "dimensions_of_bonding": 3, "is_polar": false, "nearest_neighbours_Å": {"Ni–Zn": 2.31, "Ni–Ga": 2.37, "Y–Ni": 2.91}, "neighbours": {"Y": "8 Ni (6 at 2.91 and 2 at 3.21 Å) and 6 Ga at 3.24 Å", "Ni1": "3 Zn at 2.47 Å, 4 Ga (3 at 2.50 and 1 at 2.65 Å), 6 Ni (3 at 2.74 and 3 at 2.88 Å) and 1 Y at 3.21 Å", "Ni2": "1 Zn at 2.31 Å, 3 Ga at 2.37 Å, 3 Ni at 2.74 Å and 3 Y at 2.91 Å", "Zn": "8 Ni (2 at 2.31 and 6 at 2.47 Å) [cube]", "Ga": "7 Ni (3 at 2.37, 3 at 2.50 and 1 at 2.65 Å), 3 Zn at 2.93 Å and 3 Y at 3.24 Å"}, "lowest_mixture_of_other_formulas": [{"formula": "YNi3Ga2", "space_group": "P-62m", "share_of_atoms": 0.75, "formation_energy_eV_per_atom": -0.566, "structure_is_by_analogy": true}, {"formula": "NiZn", "space_group": "P4/mmm", "share_of_atoms": 0.25, "formation_energy_eV_per_atom": -0.254, "structure_is_from": "the Materials Project"}], "energy_above_that_mixture_meV_per_atom": 92}, "notes_on_the_results": {"notes": ["The formation energy is relative to hcp Y (ferromagnetic in r²SCAN, unlike the real metal; the moments lower that metal by about 40 meV per Y atom), ferromagnetic fcc Ni, hcp Zn and α-Ga.", "The YNi₃Ga₂ in the mixture lies 14 meV per atom below a measured form, which is in space group P6/mmm (COD 1523637).", "No lower state came from starting with parallel or opposed spins."]}, "run_times": {"relaxation_and_ground_state": ["The learned potential PET-OMat, first guess at the structure, which DFT may not use (8 atoms): 7 s on 4 vCPUs (AMD EPYC).", "r²SCAN single point, 10 runs: from 5 s (8 atoms, 392 k-points, light settings) to 75 s (16 atoms, 169 k-points, spin-polarised, light settings) on 4 vCPUs, summing to 4.0 min.", "r²SCAN single point, 2 runs (16 atoms, 196 k-points, spin-polarised, light settings): 16 to 19 s each on 16 vCPUs (AMD EPYC).", "r²SCAN relaxation (8 atoms, 392 k-points, 6 steps): 9 s on 16 vCPUs (Intel Xeon).", "r²SCAN single point with band energies (8 atoms, 400 k-points, bands at 213 k-points): 13 s on 16 vCPUs (Intel Xeon).", "Together these used 31 vCPU-minutes."]}}